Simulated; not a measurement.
{"formula": "HfZrPdZn", "space_group": "P4mm", "property": "electric field gradients and quadrupole couplings", "method": {"name": "r²SCAN", "program": "our DFT code", "known_error": "In our tests on 74 crystals, none a known magnet or with a U, 83 quadrupole couplings lay typically 10% from the measured ones, but small ones can be far off, and in four salts with nearly degenerate d orbitals Fe's Mössbauer splittings were mostly 1.6 to 3 times too large."}, "notes": ["The gradients are for atoms at rest. Vzz is the tensor's principal value of largest size. A coupling is the size of eQVzz/h, for the isotope's tabulated quadrupole moment Q (Stone, IAEA, INDC(NDS)-0833, 2021).", "Spin–orbit coupling is left out, which can move the gradients at and beside Hf. In our tests it moved some heavy elements' by next to nothing, and Bi's in Bi₂Se₃ by over half.", "The gradient at Pd is what is left of large parts that cancel. In our repeats of gradients over 0.3 × 10²¹ V/m² that passed our other checks, our DFT code's and VASP's sizes differed by over a quarter at 3 of 36 sites of Pd and 12 of 55 of Pt.", "The gradients are those of the magnetic state, whose order, uneven filling of the orbitals or slight distortion can give a site a gradient or an asymmetry that the structure's symmetry forbids. Where it makes a site's atoms differ, the largest is given. An NQR line leaves out the hyperfine field of that order, which would split it."], "caution": "Some of these results are doubtful; see the notes after them.", "values": {"sites": {"Hf": {"Vzz_1e21_V_per_m2": 0.38, "asymmetry": 0.59, "isotope": "177Hf", "quadrupole_coupling_size_MHz": 30.8, "highest_NQR_line_MHz": 6.36}, "Zr": {"Vzz_1e21_V_per_m2": -2.08, "asymmetry": 0.21, "isotope": "91Zr", "quadrupole_coupling_size_MHz": 8.86, "highest_NQR_line_MHz": 2.63}, "Pd": {"Vzz_1e21_V_per_m2": -8.44, "asymmetry": 0.06, "isotope": "105Pd", "quadrupole_coupling_size_MHz": 135, "highest_NQR_line_MHz": 40.4}, "Zn": {"Vzz_1e21_V_per_m2": 0.55, "asymmetry": 0.37, "Vzz_axis": "along c (towards a neighbouring Pd)", "isotope": "67Zn", "quadrupole_coupling_size_MHz": 1.62, "highest_NQR_line_MHz": 0.474}}}, "structure": {"cell": {"a": 3.356, "c": 6.482}, "sites": [["Hf", "1a", 0, 0, 0], ["Zr", "1a", 0, 0, 0.497], ["Pd", "1b", 0.5, 0.5, 0.7766], ["Zn", "1b", 0.5, 0.5, 0.2425]], "relaxed_in": "r²SCAN", "starting_structure": "a calculated one from the Alexandria database"}, "ground_state": {"method": "r²SCAN", "program": "our DFT code", "energy_above_hull_meV_per_atom": 73, "magnetic_order": "antiferromagnetic", "kind_of_order_is_decided_in_this_method": false}, "notes_on_the_results": {"notes": ["At Hf, Zr and Pd, a coarser mesh of k-points may change the gradient by up to a quarter, or by 0.04 × 10²¹ V/m² where it is small.", "The remaining notes are on the crystal's structure and ground state.", "The magnetic order is undecided, since the lowest states are too close to rank with confidence. DFT often gives a metal weak moments that the real one lacks, so this one's may not be real.", "In its magnetic order, a distortion strains the crystal by up to 0.3%, which is averaged out in the structure that is given."]}, "run_times": {"this_property": ["Our DFT code, r²SCAN single point with electric field gradients, 2 runs (8 atoms, spin-polarised): 95 s (1,320 k-points) and 2.4 min (2,688 k-points) on 16 vCPUs (AMD EPYC)."]}}